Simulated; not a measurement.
{"formula": "YCu2F6", "space_group": "C2/m", "property": "magnetic ground state among collinear orders", "method": {"name": "r²SCAN+U (U = 3 eV on Cu)", "program": "dft", "known_error": "It can choose the wrong order, or give one to a crystal that really has none, and on three antiferromagnets of divalent Cu in our tests, r²SCAN with a U made the strongest coupling 1.3 to 1.9 times the measured one. Its competing phases and elements may have used any of our builds. Put on one zero, their energies agreed within 0.13 meV per atom in nine of ten, but about one magnetic run in fifty ended in another state."}, "notes": ["The moments are spins alone, and a site's is that within a sphere whose radius is about 0.4 of its atom's shortest bond.", "A label such as F2 counts that element's sites, in the structure's order."], "caution": "Some of these results are doubtful; see the notes after them.", "values": {"magnetic_order": "ferromagnetic", "kind_of_order_is_decided_in_this_method": false, "net_moment_μB_per_formula_unit": 1.0, "magnetisation_T": 0.096, "site_moments_μB": {"Cu": 0.42, "F2": 0.03}, "spin_polarisation_at_fermi_level_percent": -100, "whole_band_gap_of_the_insulating_spin_eV": 4.3, "list_of_orders": [{"order": "parallel spins", "energy_meV_per_magnetic_atom": 0}, {"order": "spins opposed in none of the Cu–Cu pairs at 3.17 Å, none at 3.59 Å, none at 3.93 Å and all at 4.96 Å", "energy_meV_per_magnetic_atom": 0.2}, {"order": "spins opposed in none of the Cu–Cu pairs at 3.17 Å, all at 3.59 Å, none at 3.93 Å and none at 4.96 Å", "energy_meV_per_magnetic_atom": 0.2}, {"order": "spins opposed in all of the Cu–Cu pairs at 3.17 Å, none at 3.59 Å, none at 3.93 Å and all at 4.96 Å", "energy_meV_per_magnetic_atom": 0.3}, {"order": "spins opposed in none of the Cu–Cu pairs at 3.17 Å, half at 3.59 Å, all at 3.93 Å and half at 4.96 Å", "energy_meV_per_magnetic_atom": 46}]}, "structure": {"cell": {"a": 10.842, "b": 3.926, "c": 7.121, "beta": 126.38}, "sites": [["Y", "2a", 0, 0, 0], ["Cu", "4i", 0.1795, 0, 0.6287], ["F", "4i", -0.0066, 0, 0.3025], ["F", "4i", 0.2542, 0, 0.3378], ["F", "4i", 0.3711, 0, 0.9536]], "relaxed_in": "r²SCAN+U (U = 3 eV on Cu)", "starting_structure": "a calculated one from the Alexandria database"}, "ground_state": {"method": "r²SCAN+U", "program": "dft", "energy_above_hull_meV_per_atom": 127}, "notes_on_the_results": {"notes": ["By their coarse meshes of k-points, the list's energies can be several meV off.", "The polarisation is averaged over about 0.1 eV, and is negative since it favours the minority spin.", "The lowest calculated mixture of competing phases rests on the fitted energy of Cu, with which that metal's compounds are usually off by 0.1 eV for each of its atoms, and seldom by over 0.3. Alloys and other metal-rich compounds of Cu are left out in r²SCAN+U, and one of them might lower the mixture.", "The magnetic order is undecided, since the lowest states are too close to rank with confidence. One of them has opposed spins and no net moment, and the values are for another. The pairs that F bridges at over 140° are Cu–F–Cu at 3.93 Å (146°).", "This is the lowest state found from 14 collinear starts. The list's distances and energies, per Cu, are from rougher runs with fewer k-points, on the structure relaxed from parallel spins. With the full k-points, and relaxed only where that promised a gain, the best other state lies 0.3 meV per Cu higher. The list leaves out further states, from +0.3 up.", "The electrons with a U may settle in several states, and this is the lowest that a search found in this cell.", "It is a half-metal, with its gap in the majority spin.", "The crystal comes out as a metal with its U, which suits insulators: a U favours moments, and an order of charges or orbitals that would open a gap can be missed."]}}